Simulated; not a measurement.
{"formula": "NiRh12Ir3", "space_group": "P4/mmm", "property": "electric field gradients and quadrupole couplings", "method": {"name": "r²SCAN", "program": "dft", "known_error": "In our tests on 74 crystals, none a known magnet or with a U, 83 quadrupole couplings lay typically 10% from the measured ones, but small ones can be far off, and in four salts with nearly degenerate d orbitals Fe's Mössbauer splittings were mostly 1.6 to 3 times too large."}, "notes": ["Spin–orbit coupling is left out, which can move the gradients at and beside Ir. In our tests it moved some heavy elements' by next to nothing, and Bi's in Bi₂Se₃ by over half.", "The gradients are those of the magnetic state, whose order, uneven filling of the orbitals or slight distortion can give a site a gradient or an asymmetry that the structure's symmetry forbids. An NQR line leaves out the hyperfine field of that order, which would split it.", "The remaining notes are on the crystal's structure and ground state.", "r²SCAN can give a metal moments that are too large, or that the real one lacks, and can choose the wrong order."], "caution": "Some of these results are doubtful; see the notes after them.", "structure": {"cell": {"a": 3.797, "c": 15.148}, "sites": [["Ni", "1a", 0, 0, 0], ["Rh", "1c", 0.5, 0.5, 0], ["Rh", "1d", 0.5, 0.5, 0.5], ["Rh", "2h", 0.5, 0.5, 0.2487], ["Rh", "4i", 0, 0.5, 0.1225], ["Rh", "4i", 0, 0.5, 0.3738], ["Ir", "1b", 0, 0, 0.5], ["Ir", "2g", 0, 0, 0.2468]], "relaxed_in": "r²SCAN", "starting_structure": "a calculated one from the Alexandria database"}, "values": {"sites": null}, "ground_state": {"method": "r²SCAN", "program": "dft", "energy_above_hull_meV_per_atom": 18, "magnetic_order": "ferromagnetic", "kind_of_order_is_decided_in_this_method": false}, "notes_on_the_results": {"notes": ["The gradients are for atoms at rest. Vzz is the tensor's principal value of largest size, in 10²¹ V/m², and η its asymmetry. C_Q is the size of eQVzz/h, for ¹⁹¹Ir, which has spin 3/2 and Q = +816 mb (Stone, IAEA, INDC(NDS)-0833, 2021). A site's number counts its element's sites in the structure's order. None is given as a value, since a gradient at Ir didn't settle.", "The gradient at Ir1 didn't settle, since its Vzz of about +0.64 changes by 0.31 on a coarser mesh of k-points.", "At Ir2, Vzz = −1.12 along c and η = 0, so ¹⁹¹Ir has C_Q = 22.2 MHz and its NQR line at 11.1 MHz. A coarser mesh of k-points changes it by 11%.", "By Löwdin's projections, Ir2's d orbitals hold 7.82 electrons, and dxy + dx²−y² − (dxz + dyz)/2 − dz² is 0.00, with z along the axis of Vzz. These counts move charge from anions to cations, so they compare only between sites with like neighbours, and to about 0.03 electron. A positive imbalance makes Vzz more positive, but uneven p orbitals, which aren't counted, often outweigh it.", "Vzz at other sites: Ni −1.21, Rh1 −0.45, Rh2 +0.92, Rh3 +0.25, Rh4 −0.41, Rh5 +0.52. Vzz at Rh3 and Rh5 is unsure, since it changes much with the k-points.", "At another element's site that isn't called unsure, a coarser mesh of k-points may change the gradient by up to a quarter, or by 0.04 × 10²¹ V/m² where it is small.", "The remaining notes are on the crystal's structure and ground state.", "The magnetic order is undecided, since the lowest states are too close to rank with confidence."]}, "run_times": {"this_property": ["r²SCAN single point with electric field gradients, 2 runs (16 atoms, spin-polarised, 800 eV cutoff): 2.1 min (864 k-points) and 3.2 min (392 k-points) on 16 vCPUs.", "r²SCAN single point (16 atoms, 1,296 k-points, spin-polarised): 4.6 min on 16 vCPUs (Intel Xeon).", "Together these used 2.6 vCPU-hours."]}}